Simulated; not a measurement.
{"formula": "Bi2Se2S", "space_group": "R-3m", "property": "spin–orbit splittings at the band edges", "method": {"name": "r²SCAN with spin–orbit coupling", "program": "dft", "known_error": "In our tests on 11 semiconductors with no atom heavier than tellurium, r²SCAN's split-off energies were typically 5% under the measured ones (in Carrier and Wei, arXiv:cond-mat/0403409), while its gaps are usually too narrow, and its spin splittings have had only one test against measurement (Sakano et al., arXiv:1205.3005)."}, "notes": ["The bands, and so the gap, were made self-consistent with spin–orbit coupling, with no atom moved.", "The remaining notes are on the crystal's structure and ground state.", "Without spin–orbit coupling, the gap in r²SCAN+rVV10 of a compound of Pb, Bi or Po can be far wider than the real one, as it is in PbTe and Bi₂Te₃.", "With spin–orbit coupling a gap in r²SCAN+rVV10 is usually too narrow, so it needn't be nearer the real one than the gap without."], "caution": "The crystal's structure or ground state is in some doubt; see the notes after the results.", "values": {"r²SCAN_gap_without_the_coupling_eV": 0.62, "r²SCAN_gap_with_the_coupling_eV": 0.0}, "structure": {"cell": {"a": 4.096, "c": 28.965}, "sites": [["Bi", "6c", 0, 0, 0.3962], ["Se", "6c", 0, 0, 0.216], ["S", "3a", 0, 0, 0]], "relaxed_in": "r²SCAN+rVV10", "starting_structure": "a calculated one from the Alexandria database"}, "ground_state": {"method": "r²SCAN+rVV10", "program": "dft", "energy_above_hull_meV_per_atom": 0, "magnetic_order": "none"}, "notes_on_the_results": {"notes": ["With the coupling any gap is under 0.05 eV in this functional, so there are no band edges to tell of.", "HSE06 with the coupling keeps a gap, of 0.13 eV.", "The remaining notes are on the crystal's structure and ground state.", "Learned potentials relaxed some other structures of this formula and put them higher, and DFT didn't calculate them, so one may still be lower."]}, "run_times": {"this_property": ["r²SCAN single point, 2 runs (5 atoms): 2 s (100 k-points) and 4 s (338 k-points) on 4 vCPUs (AMD EPYC).", "r²SCAN single point with band energies, 2 runs (5 atoms, 200 k-points): 3 s (bands at 7 k-points) and 6 s (bands at 104 k-points) on 4 vCPUs (AMD EPYC).", "r²SCAN+SOC single point with band energies (5 atoms, 121 k-points, with a search for the band edges): 18 s on 16 vCPUs (AMD EPYC).", "Together these used 5.8 vCPU-minutes."]}}